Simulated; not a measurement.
{"formula": "SrMoO4", "space_group": "I4_1/a", "property": "relaxed structure and ground state", "method": {"name": "r²SCAN", "program": "VASP 6.6.1", "in_general": "The crystal is relaxed with density functional theory in VASP, a plane-wave PAW code, using r²SCAN, a meta-GGA functional, with spin. DFT starts from a learned potential's guess (PET-MAD or PET-OMat) where that lies near the starting structure, and from the starting structure too where the guess goes far. A few collinear magnetic orders are tried wherever a moment survives, and the relaxation keeps the starting symmetry unless such an order lowers it. All this is at 0 K, for perfectly ordered crystals, without zero-point energy, spin–orbit coupling, a Hubbard U or long-range dispersion forces. VASP gives the energies, forces and stresses, and our own optimiser moves the atoms and the cell, with the stress corrected for the finite cutoff."}, "structure": {"origin_choice": 2, "cell": {"a": 5.412, "c": 11.982}, "sites": [["Sr", "4a", 0, 0.25, 0.125], ["Mo", "4b", 0, 0.25, 0.625], ["O", "16f", 0.138, 0.0137, 0.7066]], "relaxed_in": "r²SCAN", "starting_structure": "a measured one from the Crystallography Open Database", "before_relaxation": {"space_group": "I4_1/a", "origin_choice": 2, "cell": {"a": 5.395, "c": 12.026}, "sites": [["Sr", "4a", 0, 0.25, 0.125], ["Mo", "4b", 0, 0.25, 0.625], ["O", "16f", 0.1354, 0.0127, 0.7067]]}}, "values": {"volume_Å3_per_atom": 14.63, "density_g_per_cm3": 4.68, "formation_energy_eV_per_atom": -2.781, "cohesive_energy_eV_per_atom": 5.89, "band_gap_eV": 4.15, "least_direct_gap_eV": 4.15, "magnetic_order": "none"}, "measured": ["Measured at an unlisted temperature: a = 5.395 Å and c = 12.026 Å (Bernuy-Lopez et al., Chemistry of Materials, 2007; COD 4001303). The relaxed volume is 0.3% larger. In the measured cell, the relaxed fractional coordinates put every atom within 0.02 Å of its measured place."], "notes_on_the_results": {"notes": ["Relaxed SrMoO₄: space group I4_1/a, 12 atoms in the primitive cell, 14.63 Å³ per atom, 4.68 g/cm³", "Neighbours: Sr has 8 O (4 at 2.58 and 4 at 2.61 Å) [SrO₈ triangular dodecahedron]. Mo has 4 O at 1.77 Å [MoO₄ tetrahedron]. O has 1 Mo at 1.77 Å and 2 Sr at 2.58 and 2.61 Å. The shortest Sr–Mo distance is 3.83 Å.", "Formation energy: −2.781 eV per atom, from fcc Sr (space group Fm-3m, ferromagnetic in r²SCAN, unlike the real metal; the moments lower it by about 8 meV per atom), bcc Mo (space group Im-3m) and O₂ molecules.", "Cohesive energy: 5.89 eV per atom, from free atoms. The elements' own are Sr 1.79, Mo 5.61, O 2.81.", "Magnetism: no moments survive from a start with parallel spins.", "Band gap (r²SCAN): 4.15 eV, direct, at Γ."]}, "run_times": {"this_calculation": ["VASP, r²SCAN single point, 2 runs (12 atoms): 90 s (32 k-points, spin-polarised, light settings) and 2.0 min (128 k-points) on 4 vCPUs (AMD EPYC).", "The learned potential PET-OMat, finite-difference Hessian to precondition DFT's relaxation (12 atoms): 9 s on 4 vCPUs (AMD EPYC).", "VASP, r²SCAN relaxation (12 atoms, 32 k-points, 3 steps): 3.2 min on 4 vCPUs (AMD EPYC).", "VASP, r²SCAN single point with band energies (12 atoms, 75 k-points, bands at 52 k-points): 4.5 min on 4 vCPUs (AMD EPYC).", "Together these used 45 vCPU-minutes."]}}